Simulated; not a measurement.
{"formula": "NbV2W2", "space_group": "R-3m", "property": "optical response and colour of a metal", "method": {"name": "r²SCAN", "program": "dft", "known_error": "In our tests on 21 metals, its reflectance near 633 nm missed the measured one by 4 percentage points in the median, but by 19 to 28 in copper, TiN and AuAl₂, and in an earlier test by 38 in VN."}, "notes": ["The spectrum is that of independent particles, without local fields or spin–orbit coupling. The free electrons' damping isn't calculated, but taken as 0.1 eV. The transitions between bands are smeared by 0.1 eV, and their lifetimes, which would smooth peaks and dips, are left out.", "A reflectance is a flat surface's at normal incidence, and the colour is that of its mirror reflection in daylight. They and ε are means over polarisations. The film is free-standing and has that mean ε, and the sunlight is AM1.5G. The sphere is far smaller than the wavelength, and a value for a range is a mean over photon energy.", "The lowest plasmon is taken as the first energy at which ε₁ rises through zero with an ε₂ under 2, or under 5 if that zero is sharp. The strongest peak of energy loss can lie far higher. Over 8 eV ε₁ often grazes zero, so the plasmon can be many eV wide, and another zero could have counted. Its energy hasn't been tested against measurement."], "values": {"unscreened_plasma_energy_of_free_electrons_eV": 5.63, "polarisation_of_plasmon_and_onset": "none, as they are those of the mean ε", "lowest_plasmon_eV": 15.31, "interband_onset_eV": null, "reflectance_percent": {"450 nm": 55, "550 nm": 59, "633 nm": 60, "650 nm": 60}, "permittivity_at_633_nm": {"ε1": -2.2, "ε2": 27}, "interband_ε2": {"0.5 eV": 128, "0.75 eV": 69, "1 eV": 39, "1.25 eV": 30, "1.5 eV": 30, "2 eV": 27, "3 eV": 18, "5 eV": 19}, "plasmonic_quality_−ε1/ε2_at_633_nm": 0.08, "colour_CIELAB": {"L*": 81, "a*": 0, "b*": 3, "C*": 3}, "sunlight_absorbed_by_an_opaque_piece_percent": 35, "daylight_through_a_10_nm_film_percent": 17, "width_of_hyperbolic_range_eV": 0.0, "absorption_of_a_small_sphere_in_water_um2_per_um3": {"400 to 700 nm": 12, "700 to 1350 nm": 4.1}, "mean_interband_ε2_from_800_to_2500_nm": 52}, "structure": {"cell": {"a": 4.391, "c": 13.71}, "sites": [["Nb", "3a", 0, 0, 0], ["V", "6c", 0, 0, 0.2022], ["W", "6c", 0, 0, 0.4036]], "relaxed_in": "r²SCAN", "starting_structure": "a calculated one from the Alexandria database"}, "ground_state": {"method": "r²SCAN", "program": "dft", "energy_above_hull_meV_per_atom": 74, "magnetic_order": "none"}, "notes_on_the_results": {"notes": ["The free electrons' plasma energy is 5.63 eV (5.6 across c and 5.7 along c). The mean ε₁ first rises through zero at 2.98 eV, but with an ε₂ of 18 that is too damped to count as a plasmon. The lowest zero that is sharp, or has little loss, is the plasmon at 15.31 eV.", "Up to 8 eV, the mean ε₂ of the transitions between bands has a local peak of 26 at 4.4 eV. It is already over 1 at 0.3 eV, the lowest energy that is looked at, so no onset is given. A clear window, in which it stays under 1 just above the plasmon, is looked for only where the plasmon lies under 5 eV.", "The absorption of a small sphere of it in water has no strong, clear peak between 0.5 and 5 eV, but rises to 26 μm² per μm³ by 5 eV. The sphere's plasmon needs ε₁ near −3.5 and a small ε₂.", "From 2.81 eV to 2.99 eV, ε₁ is negative for one polarisation and positive for another, and that is the widest of several such stretches. But to count as hyperbolic it has to be larger in size than ε₂ in both, and no such range is 0.05 eV wide. Within that stretch it comes nearest at 2.88 eV, where ε is −0.76 + 19i across c and 0.56 + 19i along c."]}, "run_times": {"this_property": ["r²SCAN single point with independent-particle optics (5 atoms, 800 k-points, 84 bands, k·p interpolation between the k-points): 82 s on 4 vCPUs (AMD EPYC)."]}}